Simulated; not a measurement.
{"formula": "MoMn8Ru3", "space_group": "P3m1", "property": "magnetic ground state among collinear orders", "method": {"name": "r²SCAN", "program": "dft", "known_error": "On metals of V to Ni other than oxides and halides in our tests, it told rightly whether a magnet has a net moment or is an antiferromagnet in 82 of 96, made strong magnets' net moments 14% too large on average, and gave moments to 13 of 22 that have no magnetic order. Its competing phases and elements may have used any of our builds. Put on one zero, their energies agreed within 0.13 meV per atom in nine of ten, but about one magnetic run in fifty ended in another state."}, "notes": ["The moments are spins alone, and a site's is that within a sphere whose radius is about 0.4 of its atom's shortest bond.", "A label such as Mn1 counts that element's sites, in the structure's order.", "Plain r²SCAN's moments in the antiferromagnetic metals that we tested were about right where the measured ones are large, but 1 to 2 μB too high where those are about 2 μB or less. Plain r²SCAN also gives moments, small or large, to many metals that have no magnetic order."], "caution": "Some of these results are doubtful; see the notes after them.", "structure": {"cell": {"a": 4.793, "c": 7.778}, "sites": [["Mo", "1a", 0, 0, 0], ["Mn", "1b", "1/3", "2/3", 0.0697], ["Mn", "1b", "1/3", "2/3", 0.57], ["Mn", "3d", 0.1599, 0.8401, 0.3208], ["Mn", "3d", 0.5072, 0.4928, 0.8171], ["Ru", "1a", 0, 0, 0.6422], ["Ru", "1c", "2/3", "1/3", 0.1371], ["Ru", "1c", "2/3", "1/3", 0.4988]], "relaxed_in": "r²SCAN", "starting_structure": "a calculated one from the Alexandria database"}, "values": {"magnetic_order": "antiferromagnetic", "kind_of_order_is_decided_in_this_method": true, "net_moment_μB_per_formula_unit": 0.0, "site_moments_μB": {"Mo": [0.2, -0.2], "Mn1": [2.83, -2.83], "Mn2": [2.87, -2.87], "Mn3": [2.88, -2.88, 2.59, -2.59], "Mn4": [2.78, -2.78, 2.48, -2.48], "Ru1": [0.04, -0.04], "Ru2": [0.08, -0.08], "Ru3": [0.08, -0.08]}, "list_of_orders": [{"order": "the ground state's order (spins opposed in 2/3 of the Mn4–Mn4 pairs at 2.29 Å, all of the Mn2–Mn4 pairs at 2.40 Å and all of the Mn1–Mn4 pairs at 2.44 Å)", "energy_meV_per_magnetic_atom": -409}, {"order": "spins opposed in 2/3 of the Mn4–Mn4 pairs at 2.29 Å, all of the Mn2–Mn4 pairs at 2.40 Å and none of the Mn1–Mn4 pairs at 2.44 Å", "energy_meV_per_magnetic_atom": -372}, {"order": "spins opposed in 2/3 of the Mn4–Mn4 pairs at 2.29 Å, none of the Mn2–Mn4 pairs at 2.40 Å and all of the Mn1–Mn4 pairs at 2.44 Å", "energy_meV_per_magnetic_atom": -310}, {"order": "parallel spins on Mn1, Mn2, Mn3 and Mn4 with Mo opposed", "energy_meV_per_magnetic_atom": 0}]}, "ground_state": {"method": "r²SCAN", "program": "dft", "energy_above_hull_meV_per_atom": 217}, "notes_on_the_results": {"notes": ["By their coarse meshes of k-points, the list's energies can be several meV off.", "Spins are opposed in 2/3 of the Mn4–Mn4 pairs at 2.29 Å and in 2/3 of the Mn3–Mn3 pairs at 2.30 Å.", "This is the lowest state found from 69 collinear starts. The list's distances and energies, per Mn, are from rougher runs with fewer k-points, on one structure close to the final one. With the two compared states relaxed and with the full k-points, this state lies 144 meV per Mn below the state that parallel spins led to. Some spins of a parallel start turned over by themselves, so there is no relaxed parallel state to compare with. The list leaves out further states, from −272 up.", "By our own fit to the orders' energies, the couplings compete. So a non-collinear order, which this search leaves out, may be lower.", "In its magnetic order, a distortion strains the crystal by up to 0.8% and shifts atoms by up to 0.07 Å, which is averaged out in the structure that is given."]}}